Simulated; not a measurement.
{"formula": "LaYNi2Ge2", "space_group": "P-3m1", "property": "optical response and colour of a metal", "method": {"name": "r²SCAN", "program": "dft", "known_error": "In our tests on 21 metals, its reflectance near 633 nm missed the measured one by 4 percentage points in the median, but by 19 to 28 in copper, TiN and AuAl₂, and in an earlier test by 38 in VN."}, "notes": ["The spectrum is that of independent particles, without local fields or spin–orbit coupling. The free electrons' damping isn't calculated, but taken as 0.1 eV. The transitions between bands are smeared by 0.1 eV, and their lifetimes, which would smooth peaks and dips, are left out.", "A reflectance is a flat surface's at normal incidence, and the colour is that of its mirror reflection in daylight. They and ε are means over polarisations. The film is free-standing and has that mean ε, and the sunlight is AM1.5G. The sphere is far smaller than the wavelength, and a value for a range is a mean over photon energy.", "r²SCAN misplaces the f levels of La, so the transitions from or to them are unreliable.", "The lowest plasmon is taken as the first energy at which ε₁ rises through zero with an ε₂ under 2, or under 5 if that zero is sharp. The strongest peak of energy loss can lie far higher. Over 8 eV ε₁ often grazes zero, so the plasmon can be many eV wide, and another zero could have counted. Its energy hasn't been tested against measurement."], "values": {"unscreened_plasma_energy_of_free_electrons_eV": 4.03, "least_unscreened_plasma_energy_over_polarisations_eV": 2.91, "polarisation_of_plasmon_and_onset": "across c", "lowest_plasmon_eV": 14.2, "interband_onset_eV": null, "reflectance_percent": {"450 nm": 39, "550 nm": 42, "633 nm": 62, "650 nm": 63}, "permittivity_at_633_nm": {"ε1": -6.2, "ε2": 9.9}, "interband_ε2": {"0.5 eV": 60, "0.75 eV": 46, "1 eV": 31, "1.25 eV": 28, "1.5 eV": 18, "2 eV": 9.1, "3 eV": 7.4, "5 eV": 8.2}, "plasmonic_quality_−ε1/ε2_at_633_nm": 0.62, "colour_CIELAB": {"L*": 74, "a*": 10, "b*": 9, "C*": 13}, "sunlight_absorbed_by_an_opaque_piece_percent": 41, "daylight_through_a_10_nm_film_percent": 44, "width_of_hyperbolic_range_eV": 0.0, "absorption_of_a_small_sphere_in_water_um2_per_um3": {"400 to 700 nm": 27, "700 to 1350 nm": 5.6}, "mean_interband_ε2_from_800_to_2500_nm": 35}, "structure": {"cell": {"a": 4.106, "c": 8.168}, "sites": [["La", "1a", 0, 0, 0], ["Y", "1b", 0, 0, 0.5], ["Ni", "2d", "1/3", "2/3", 0.2681], ["Ge", "2d", "1/3", "2/3", 0.7355]], "relaxed_in": "r²SCAN", "starting_structure": "a calculated one from the Alexandria database"}, "ground_state": {"method": "r²SCAN", "program": "dft", "energy_above_hull_meV_per_atom": 26, "magnetic_order": "none"}, "notes_on_the_results": {"notes": ["The free electrons' plasma energy is 4.03 eV (4.5 across c and 2.9 along c). The plasmon is given for light polarised across c, where the crystal conducts best. That polarisation's ε₁ first rises through zero at 2.29 eV, but with an ε₂ of 7.2 that is too damped to count as a plasmon. The lowest zero that is sharp, or has little loss, is the plasmon at 14.20 eV.", "Up to 8 eV, the mean ε₂ of the transitions between bands has a local peak of 8.6 at 5.2 eV. For light polarised across c, the ε₂ of the transitions between bands is already over 1 at 0.3 eV, the lowest energy that is looked at, so no onset is given. A clear window, in which it stays under 1 just above the plasmon, is looked for only where the plasmon lies under 5 eV.", "At 633 nm, by axis, ε is −7.7 + 7.2i across c and −3.1 + 15i along c. Depending on the polarisation, it reflects 66% across c and 54% along c, a contrast of 12 points.", "Between 0.5 and 5 eV, a small sphere of it in water absorbs with its most prominent peak at 2.12 eV, where its cross-section for each volume is 32 μm² per μm³ and ε is −3.4 + 5.7i. By 5 eV that cross-section has risen further, to 45. The sphere's plasmon needs ε₁ near −3.5 and a small ε₂.", "From 0.62 eV to 1.34 eV, ε₁ is negative for one polarisation and positive for another, and that is the widest of several such stretches. But to count as hyperbolic it has to be larger in size than ε₂ in both, and no such range is 0.05 eV wide. Within that stretch it comes nearest at 0.72 eV, where ε is −39 + 61i across c and 7.0 + 35i along c."]}, "run_times": {"this_property": ["r²SCAN single point with independent-particle optics (6 atoms, 576 k-points, 106 bands, k·p interpolation between the k-points): 54 s on 4 vCPUs (AMD EPYC)."]}}